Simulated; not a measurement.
{"formula": "Pa2O4Se", "space_group": "R-3m", "property": "relaxed structure and formation energy", "method": {"name": "r²SCAN", "program": "dft", "known_error": "On compounds of Pa to Cm in our tests, with or without rVV10, it missed over 50 measured formation enthalpies by 0.07 to 0.08 eV per atom and 147 volumes by 2.2% on average. Its competing phases and elements may have used any of our builds. Put on one zero, their energies agreed within 0.13 meV per atom in nine of ten, but about one magnetic run in fifty ended in another state."}, "notes": ["A learned potential took the relaxation's first steps, and DFT finished it. No distortion of lower symmetry was looked for, except any that an order of spins or orbitals brings, so the crystal may be unstable against one.", "The values with spin–orbit coupling rest on a further run, with no atom moved. All the others leave it out. With Pa to Cm we haven't tested the coupling's effect on the formation energy against measurement, and it can differ much between functionals and between programs.", "The hull is built from a list of measured and predicted phases of these elements, in the same method. Most of those were relaxed by a learned potential and then loosely by DFT, which in a few left the potential's cell as it was.", "In our tests the cohesive energies of Th to Cm missed by up to 1 eV per atom.", "A label such as O1 counts that element's sites, in the structure's order.", "Our list of phases has no other structure of this formula, so none was compared.", "Few compounds of Pa have been made, so a missing competing phase is likelier than usual.", "Protactinium has no stable isotope, so this crystal is radioactive.", "Where empty 5f levels set the gap, that in r²SCAN can be far narrower than a hybrid functional's, and we haven't tested it against measurement.", "With spin–orbit coupling a gap in r²SCAN is usually too narrow, so it needn't be nearer the real one than the gap without."], "values": {"formation_energy_eV_per_atom": -3.411, "energy_above_hull_meV_per_atom": 0, "cohesive_energy_eV_per_atom": 7.22, "band_gap_eV": 0.99, "gap_is_direct": false, "least_direct_gap_eV": 1.2, "density_g_per_cm3": 10.06, "volume_Å3_per_atom": 14.27, "magnetic_order": "none", "formation_energy_with_spin_orbit_eV_per_atom": -3.435, "band_gap_with_spin_orbit_eV": 0.63, "least_direct_gap_with_spin_orbit_eV": 0.76, "dimensions_of_bonding": 3, "is_polar": false, "nearest_neighbours_Å": {"Pa–O": 2.2, "O–Se": 3.09}, "neighbours": {"Pa": "7 O (1 at 2.20, 3 at 2.24 and 3 at 2.42 Å) and 3 Se at 3.20 Å", "O1": "4 Pa (1 at 2.20 and 3 at 2.42 Å)", "O2": "3 Pa at 2.24 Å", "Se": "6 O at 3.09 Å and 6 Pa at 3.20 Å"}, "shortest_distances_of_other_pairs_Å": {"Pa–Pa": 3.84}, "lowest_mixture_of_other_formulas": [{"formula": "Pa2O5", "space_group": "R-3m", "share_of_atoms": 0.75, "formation_energy_eV_per_atom": -3.848, "structure_is_from": "our own calculations"}, {"formula": "PaSe3", "space_group": "P2_1/m", "share_of_atoms": 0.143, "formation_energy_eV_per_atom": -1.369, "structure_is_by_analogy": true}, {"formula": "PaOSe", "space_group": "P4/nmm", "share_of_atoms": 0.107, "formation_energy_eV_per_atom": -2.81, "structure_is_by_analogy": true}], "energy_above_that_mixture_meV_per_atom": -29}, "structure": {"cell": {"a": 3.871, "c": 23.098}, "sites": [["Pa", "6c", 0, 0, 0.2344], ["O", "6c", 0, 0, 0.1392], ["O", "6c", 0, 0, 0.4256], ["Se", "3a", 0, 0, 0]], "relaxed_in": "r²SCAN", "before_relaxation": {"source": "a calculated one from the Alexandria database", "space_group": "R-3m", "cell": {"a": 3.881, "c": 23.277}, "sites": [["Pa", "6c", 0, 0, 0.2344], ["O", "6c", 0, 0, 0.1391], ["O", "6c", 0, 0, 0.4245], ["Se", "3a", 0, 0, 0]]}}, "notes_on_the_results": {"notes": ["Through its 7 O and 3 Se, Pa shares faces with 6 Pa, edges with 6 Pa, and corners with 3 Pa.", "The formation energy is relative to tetragonal Pa, O₂ molecules and trigonal Se.", "The relaxed crystal is itself among the listed phases, one from Alexandria.", "No moments survive from a start with parallel spins.", "The band gap is indirect, from the zone-boundary point k = (0, 0, 1.5) to a point near k = (0.2, 0.2, 0). The least direct gap lies at Γ. Here k is in the reciprocal axes of the conventional cell."]}, "run_times": {"relaxation_and_ground_state": ["The learned potential PET-MAD, first guess at the structure, which DFT may not use (7 atoms): 12 s on 4 vCPUs (AMD EPYC).", "r²SCAN single point, 3 runs (7 atoms): from 8 s (400 k-points) to 9 s (100 k-points, spin-polarised) on 4 vCPUs (Intel Xeon), summing to 25 s.", "r²SCAN relaxation (7 atoms, 242 k-points, 6 steps): 21 s on 4 vCPUs (Intel Xeon).", "r²SCAN single point with band energies, 4 runs (7 atoms, 256 k-points): from 8 s (bands at 4 k-points) to 20 s (bands at 151 k-points) on 4 vCPUs (Intel Xeon), summing to 62 s.", "r²SCAN+SOC single point with band energies (7 atoms, 196 k-points, bands at 10 k-points): 27 s on 4 vCPUs (Intel Xeon).", "r²SCAN+SOC single point with band energies (7 atoms, 196 k-points, with a search for the band edges over many further k-points): 9 s on 16 vCPUs (Intel Xeon).", "Together these used 12 vCPU-minutes."]}}